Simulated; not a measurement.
{"formula": "RbFeBP2O8(OH)", "space_group": "P2_1/c", "property": "altermagnetism and spin splitting", "method": {"name": "r²SCAN+U (U = 2.5 eV on Fe)", "program": "dft", "known_error": "Its classing of a given order agreed with a second analysis for all 137 antiferromagnets in our tests, and r²SCAN overstated the largest splitting by 40% in the one metal that we set against photoemission (Yang et al., arXiv:2405.12575)."}, "notes": ["These values belong to the calculated collinear order, which may well not be the real one, and another order would have others.", "The remaining notes are on the crystal's structure and ground state.", "In our tests on oxides, the gap in r²SCAN with a U missed measured ones by 0.5 eV on average, and was about as often too wide as too narrow.", "r²SCAN+U can choose the wrong magnetic order, or give one to a crystal that really has none."], "caution": "Some of these results are doubtful; see the notes after them.", "structure": {"cell": {"a": 9.43, "b": 8.342, "c": 9.721, "beta": 102.06}, "sites": [["Rb", "4e", 0.1917, 0.0996, 0.065], ["Fe", "4e", 0.2076, 0.6559, 0.9328], ["H", "4e", 0.4003, 0.0777, 0.5055], ["B", "4e", 0.3342, 0.0598, 0.6943], ["P", "4e", 0.075, 0.5613, 0.2079], ["P", "4e", 0.4207, 0.7401, 0.7185], ["O", "4e", 0.0748, 0.5116, 0.8072], ["O", "4e", 0.0905, 0.6648, 0.0826], ["O", "4e", 0.1066, 0.6529, 0.3477], ["O", "4e", 0.1892, 0.0792, 0.7238], ["O", "4e", 0.3139, 0.0509, 0.5389], ["O", "4e", 0.3473, 0.6292, 0.8061], ["O", "4e", 0.3641, 0.7185, 0.5619], ["O", "4e", 0.4128, 0.2058, 0.7464], ["O", "4e", 0.41, 0.582, 0.2634]], "relaxed_in": "r²SCAN+U (U = 2.5 eV on Fe)", "starting_structure": "a calculated one from the Materials Project"}, "values": {"is_altermagnet": true, "largest_spin_moment_within_a_sphere_μB": 4.04, "wave_type": "d", "mean_splitting_in_the_top_1_eV_of_filled_states_eV": 0.013, "mean_splitting_in_the_bottom_1_eV_of_empty_states_eV": 0.001, "largest_splitting_in_those_filled_states_eV": 0.084, "is_clearly_below_other_sorts_of_order": false, "best_other_order_less_best_altermagnet_meV_per_magnetic_atom": 0.2}, "ground_state": {"method": "r²SCAN+U", "program": "dft", "energy_above_hull_meV_per_atom": 0, "magnetic_order": "antiferromagnetic"}, "notes_on_the_results": {"notes": ["In the calculated order, spins are parallel out to 5.09 Å, and opposed in all of the Fe–Fe pairs at 5.11 Å and in none at 5.99 Å. The real crystal's pattern can be another.", "It is an altermagnet, of d-wave type. No translation or inversion takes one spin's atoms to the other's, but a twofold screw rotation does. So the two spins' bands are split, with a sign that changes across two surfaces through Γ. Of the orders that were searched, the best that isn't an altermagnet lies within 0.5 meV per Fe of it, which is too close to rank. That compares the best order of each sort on the structure and k-points of the search's rougher runs, and so leaves out what each gains by relaxing. An order that alternates from cell to cell is no altermagnet. For each of the 7 distinct ways to double the cell, the one that is most like this order was also run, with no atom moved from this order's own relaxed structure. The lowest of those, which alternates across the (100) planes, lies within 0.5 meV per Fe of it, which is too close to rank. The energy that is given for the best other order counts the lowest of the doubled cells too.", "The splittings leave out spin–orbit coupling, and are between each band and the same band of the other spin at its k-point. A mean splitting is over a mesh of 251 k-points that is skewed to keep off the planes where symmetry allows no splitting. The largest splitting found in the top 1 eV of the filled states is 0.084 eV, between −0.87 and −0.78 eV from the valence top, at a point near k = (0.24, 0.22, −0.46). Bands are paired in order of energy, which understates a splitting where they cross. Here k is in the reciprocal axes of the conventional cell."]}, "run_times": {"this_property": ["r²SCAN+U single point with band energies (60 atoms, 54 k-points, bands at 125 k-points, spin-polarised): 3.5 min on 16 vCPUs (AMD EPYC).", "r²SCAN+U single point, 8 runs (spin-polarised): from 43 s (60 atoms, 32 k-points) to 94 s (120 atoms, 16 k-points) on 16 vCPUs (AMD EPYC), summing to 10 min.", "Together these used 3.7 vCPU-hours."]}}